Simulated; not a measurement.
{"material": "amorphous SiO₂/largely crystalline HfO₂ with an oxide layer of 75% Ta and 25% Ga", "family": "dipole layers between amorphous silica and largely crystalline hafnia", "design": {"dopant": "Ga", "codopant": "Ta", "share": 75}, "added_cations_1e14_per_cm2": {"Ga": 1.81, "Ta": 5.44}, "method": "Learned potentials made this structure. NEP89 quenched the two films, and PET-MAD relaxed them, and then, with every mass set to 25 u, melted the middle of the stack at 5000 K, held it at 3200 K for 4.5 ps, cooled it to 1400 K in 9 ps and then to 100 K, and relaxed it. r²SCAN at 500 eV (PAW, Γ point, dipole correction) then relaxed it for up to 12 steps, towards 0.12 eV/Å. Atoms tagged 0 stayed where the potentials put them, and those tagged 2 moved as one body. The undoped stacks' and crystalline oxides' values were calculated beforehand in the DFT code, with the same PAW files. A threshold shift is the vacuum step of a blank, which is the same stack with a layer of HfO₂, less this stack's.", "check_against_measurements": "This method missed its check: for six elements, differences between mean shifts were 0.32 V off, where 0.25 was allowed and predicting no change gives 0.44. That supports a large change's direction, and not its size. The other quantities are unchecked. No measured shift was compared for Ga.", "limits": "There is no silicon channel, gate metal or fixed charge, and the layer was put at the interface by hand. The potentials have no explicit long-range electrostatics. PET-MAD's energies favour large dipoles more than r²SCAN's do, so it probably exaggerates differences between layers. The slab's free faces can set its gap. The melt's height is fixed by an assumed volume for each oxide, which the added thickness mostly repeats.", "note": "This is one small glass. Its step scatters from glass to glass by 0.6 to 1.2 V, depending on the layer, so only the mean of many is a prediction. A state's shares are as the DFT code divides it among the atoms, and another division would give other shares.", "zero_of_the_shifts": "The blank only adds HfO₂ to HfO₂, which should shift nothing, yet its vacuum step lies 0.26 ± 0.05 V from that of the stack with no layer, for an unknown cause. So the zero of these shifts is unsure by about that much, and those from the blank were mostly more negative than the measured ones. This layer's mean shift is negative from the blank and positive from the stack with no layer, so the calculation doesn't show which way it moves a threshold.", "threshold_shift_of_all_cells_V": {"mean": -0.124, "standard_error": 0.075, "cells": 127, "mean_from_the_stack_with_no_layer": 0.145}, "r2SCAN": {"vacuum_step_hafnia_less_silica_eV": -1.74, "slab_gap_eV": 3.801, "highest_filled_state_shares": {"Si": 0.0, "O": 0.95, "Hf": 0.05, "Ta": 0.0, "Ga": 0.0}, "lowest_empty_state_shares": {"Si": 0.01, "O": 0.35, "Hf": 0.06, "Ta": 0.57, "Ga": 0.01}, "threshold_shift_V": 0.047, "largest_force_left_eV_per_angstrom": 0.133, "dopants": {"Ga": {"effective_coordination_number": 4.36, "oxygen_bond_angstrom": 1.872, "share_of_its_oxygens_on_Si": 0.44, "share_of_its_oxygens_on_Hf": 0.56}, "Ta": {"effective_coordination_number": 4.8, "oxygen_bond_angstrom": 1.915, "share_of_its_oxygens_on_Si": 0.28, "share_of_its_oxygens_on_Hf": 0.52}}, "Si_O_Si_bridges": 40, "oxygens_on_one_Si": 16, "O_O_bonds": 0}, "structure_from_the_learned_potentials": {"cell_angstrom": [10.5, 10.5, 30.0], "elements": "Si O O O O O Si O O O O O Si Si O Si O O O Si O O O Si O Si Si Si O O Si Si O Si Si Si O O O Si Si O Si O O Si O O O O O Si O Si O O O O Si O Si O Si O O O O O O O O O O O O O O O Hf Hf O O O O O Hf Hf Hf Hf O O O O O O O Hf O Hf Hf O Hf O Hf Hf O O O O O Hf O O O O O O Hf O O O Hf O O Hf Hf O Hf O O Hf O Hf Hf O Hf O O O O O O Hf Hf O O O O O O O O Ta O O O Ga O Ta Ta Ta O O Ta O Ta Ga O O O", "tags": "11011111001111111000010010000111011000100000100000101010101000101110011111122212122121211121221121222221222111211212211212111112221221221112221111111111111111111111111111", "positions_angstrom": [[9.616, 2.858, 11.671], [1.966, 6.6, 12.948], [5.498, 1.942, 8.013], [2.453, 9.65, 14.497], [8.158, 2.232, 11.989], [3.619, 7.622, 10.297], [2.476, 6.675, 9.662], [2.001, 1.784, 14.595], [8.62, 5.064, 6.913], [3.021, 6.167, 8.219], [3.923, 1.734, 12.748], [9.338, 4.401, 11.242], [4.872, 8.491, 10.812], [7.284, 0.906, 12.099], [6.404, 6.027, 13.877], [5.794, 6.136, 12.404], [6.812, 5.373, 11.393], [2.45, 4.68, 6.01], [6.457, 4.384, 8.242], [3.416, 8.642, 6.474], [3.221, 0.674, 7.653], [8.362, 5.924, 9.36], [1.993, 8.897, 7.27], [6.089, 3.212, 7.19], [5.674, 7.721, 12.001], [8.752, 9.887, 7.535], [2.376, 6.126, 6.704], [6.188, 8.374, 8.025], [5.011, 3.895, 6.187], [3.726, 1.601, 10.115], [2.733, 5.346, 12.242], [4.449, 0.967, 11.425], [9.232, 0.253, 6.235], [8.342, 5.606, 10.926], [0.021, 4.129, 17.5], [0.744, 7.982, 7.796], [3.233, 3.182, 8.005], [9.786, 8.64, 7.707], [1.108, 7.524, 9.336], [7.53, 5.58, 8.029], [8.826, 3.444, 6.814], [0.48, 1.343, 7.853], [0.002, 1.269, 6.293], [3.533, 9.895, 5.444], [2.246, 5.438, 10.682], [3.462, 3.5, 6.406], [7.404, 2.807, 6.343], [4.726, 8.61, 7.407], [8.807, 0.345, 8.854], [3.287, 2.171, 5.499], [5.706, 8.236, 15.981], [3.953, 1.818, 8.554], [0.044, 2.827, 12.941], [2.821, 0.724, 6.046], [2.441, 3.924, 12.935], [9.991, 2.781, 5.886], [6.036, 1.11, 11.109], [9.069, 2.975, 8.356], [8.207, 10.344, 17.909], [6.768, 6.92, 7.607], [9.789, 1.638, 8.913], [0.836, 6.633, 6.866], [3.126, 2.728, 13.811], [7.237, 9.408, 7.361], [4.229, 9.853, 11.418], [10.242, 1.99, 10.42], [8.207, 10.068, 11.83], [3.229, 7.18, 5.793], [1.272, 0.677, 5.532], [8.871, 6.974, 11.667], [6.639, 0.727, 13.571], [5.984, 8.643, 9.62], [1.065, 5.432, 20.28], [1.346, 8.572, 20.833], [6.272, 1.765, 20.457], [10.148, 5.354, 24.507], [2.091, 5.36, 24.546], [7.659, 3.612, 22.738], [2.519, 1.749, 19.251], [0.943, 0.105, 24.127], [8.988, 1.534, 14.88], [10.185, 3.604, 22.55], [2.092, 8.854, 24.547], [9.138, 5.343, 20.998], [4.892, 5.366, 24.488], [10.22, 0.377, 20.418], [3.523, 8.859, 23.012], [10.169, 3.664, 20.428], [4.922, 3.898, 16.704], [3.873, 0.059, 19.234], [4.894, 1.865, 24.49], [6.277, 7.224, 18.744], [10.185, 7.106, 22.55], [4.934, 7.111, 22.53], [9.046, 1.98, 20.925], [4.862, 0.804, 15.722], [8.776, 5.362, 23.034], [3.784, 3.405, 18.727], [8.775, 1.862, 23.034], [0.943, 7.107, 24.129], [7.661, 7.114, 22.739], [6.184, 0.114, 24.122], [4.893, 8.863, 24.486], [2.589, 5.13, 18.955], [0.944, 3.606, 24.129], [2.405, 0.106, 22.729], [4.933, 3.609, 22.534], [6.227, 3.713, 18.369], [3.47, 7.172, 18.923], [3.782, 5.265, 20.688], [6.185, 3.613, 24.122], [8.497, 6.259, 16.697], [6.322, 8.605, 20.969], [7.333, 5.364, 24.551], [3.718, 2.035, 20.898], [2.407, 3.609, 22.732], [10.148, 8.862, 24.506], [7.056, 7.003, 15.42], [0.368, 7.748, 15.592], [2.094, 1.855, 24.546], [7.078, 9.938, 19.021], [6.185, 7.114, 24.119], [6.367, 5.285, 20.352], [3.489, 5.346, 17.137], [5.091, 6.972, 20.432], [4.218, 7.298, 16.873], [1.148, 3.495, 18.572], [3.524, 1.858, 23.015], [7.335, 1.865, 24.556], [7.657, 0.115, 22.74], [5.269, 3.444, 20.317], [7.332, 8.865, 24.552], [3.523, 5.361, 23.014], [5.476, 10.488, 20.48], [2.404, 7.109, 22.727], [8.775, 8.864, 23.033], [8.875, 8.973, 17.279], [0.568, 5.671, 17.471], [5.946, 5.687, 16.698], [4.932, 0.112, 22.533], [10.152, 1.856, 24.503], [10.183, 0.102, 22.547], [10.419, 7.082, 20.498], [7.324, 5.391, 18.453], [8.893, 6.988, 19.067], [10.478, 3.481, 16.074], [4.012, 3.392, 14.985], [3.166, 9.134, 17.188], [7.308, 0.548, 16.804], [2.478, 1.413, 17.207], [1.008, 2.017, 20.597], [6.614, 3.178, 15.655], [8.999, 8.554, 12.642], [9.148, 8.935, 20.803], [9.187, 4.12, 18.502], [8.221, 8.255, 14.254], [7.657, 8.314, 19.726], [0.263, 8.762, 13.02], [2.512, 8.978, 19.401], [3.186, 0.231, 15.998], [10.025, 7.398, 17.259], [3.112, 7.155, 15.249], [0.816, 7.921, 18.567], [1.73, 7.947, 14.292], [9.366, 0.658, 18.622], [7.179, 1.5, 15.226], [0.165, 2.354, 14.668], [3.849, 8.754, 20.859], [4.34, 5.491, 12.286], [1.364, 0.004, 19.183]]}, "structure_after_r2SCAN": {"cell_angstrom": [10.5, 10.5, 30.0], "elements": "Si O O O O O Si O O O O O Si Si O Si O O O Si O O O Si O Si Si Si O O Si Si O Si Si Si O O O Si Si O Si O O Si O O O O O Si O Si O O O O Si O Si O Si O O O O O O O O O O O O O O O Hf Hf O O O O O Hf Hf Hf Hf O O O O O O O Hf O Hf Hf O Hf O Hf Hf O O O O O Hf O O O O O O Hf O O O Hf O O Hf Hf O Hf O O Hf O Hf Hf O Hf O O O O O O Hf Hf O O O O O O O O Ta O O O Ga O Ta Ta Ta O O Ta O Ta Ga O O O", "tags": "11011111001111111000010010000111011000100000100000101010101000101110011111122212122121211121221121222221222111211212211212111112221221221112221111111111111111111111111111", "positions_angstrom": [[9.654, 2.83, 11.645], [2.283, 6.479, 12.992], [5.498, 1.942, 8.013], [2.849, 9.433, 14.654], [8.222, 2.126, 11.951], [3.615, 7.554, 10.308], [2.461, 6.634, 9.666], [2.008, 1.646, 14.408], [8.62, 5.064, 6.913], [3.021, 6.167, 8.219], [4.076, 1.596, 12.727], [9.394, 4.34, 11.115], [4.881, 8.402, 10.809], [7.435, 0.74, 12.085], [6.427, 5.864, 13.834], [5.877, 6.036, 12.34], [6.976, 5.395, 11.354], [2.45, 4.68, 6.01], [6.457, 4.384, 8.242], [3.416, 8.642, 6.474], [3.221, 0.674, 7.653], [8.426, 5.975, 9.308], [1.993, 8.897, 7.27], [6.089, 3.212, 7.19], [5.652, 7.624, 12.014], [8.752, 9.887, 7.535], [2.376, 6.126, 6.704], [6.188, 8.374, 8.025], [5.011, 3.895, 6.187], [3.842, 1.562, 10.12], [2.89, 5.194, 12.175], [4.576, 0.856, 11.39], [9.232, 0.253, 6.235], [8.489, 5.619, 10.861], [0.24, 3.706, 17.538], [0.744, 7.982, 7.796], [3.233, 3.182, 8.005], [9.786, 8.64, 7.707], [1.107, 7.505, 9.338], [7.53, 5.58, 8.029], [8.826, 3.444, 6.814], [0.48, 1.343, 7.853], [0.002, 1.269, 6.293], [3.533, 9.895, 5.444], [2.235, 5.382, 10.684], [3.462, 3.5, 6.406], [7.404, 2.807, 6.343], [4.726, 8.61, 7.407], [8.807, 0.345, 8.854], [3.287, 2.171, 5.499], [5.975, 7.887, 16.019], [3.953, 1.818, 8.554], [0.023, 2.955, 12.952], [2.821, 0.724, 6.046], [2.613, 3.808, 12.927], [9.991, 2.781, 5.886], [6.174, 0.888, 11.086], [9.069, 2.975, 8.356], [8.541, 9.969, 17.949], [6.768, 6.92, 7.607], [9.789, 1.638, 8.913], [0.836, 6.633, 6.866], [3.202, 2.528, 13.771], [7.237, 9.408, 7.361], [4.244, 9.766, 11.396], [10.298, 1.954, 10.411], [8.458, 9.954, 11.873], [3.229, 7.18, 5.793], [1.272, 0.677, 5.532], [9.118, 6.933, 11.629], [6.77, 0.485, 13.536], [5.994, 8.575, 9.628], [1.395, 5.061, 20.301], [1.495, 8.381, 20.833], [6.653, 1.393, 20.429], [10.509, 4.907, 24.539], [2.452, 4.912, 24.578], [8.02, 3.164, 22.77], [2.893, 1.312, 19.262], [1.304, -0.343, 24.158], [9.165, 1.155, 14.65], [10.546, 3.156, 22.581], [2.453, 8.406, 24.578], [9.488, 4.896, 21.021], [5.253, 4.918, 24.52], [10.694, -0.178, 20.459], [3.884, 8.411, 23.043], [10.464, 3.158, 20.458], [5.16, 3.491, 16.649], [4.199, -0.394, 19.301], [5.255, 1.418, 24.521], [6.484, 6.803, 18.711], [10.546, 6.658, 22.582], [5.295, 6.663, 22.561], [9.436, 1.502, 20.972], [5.456, 0.346, 15.837], [9.137, 4.914, 23.066], [4.063, 2.997, 18.807], [9.136, 1.414, 23.065], [1.304, 6.659, 24.16], [8.022, 6.666, 22.77], [6.545, -0.334, 24.153], [5.254, 8.416, 24.517], [2.877, 4.7, 19.006], [1.305, 3.158, 24.16], [2.766, -0.342, 22.76], [5.294, 3.162, 22.565], [6.468, 3.338, 18.335], [3.728, 6.722, 18.963], [4.112, 4.832, 20.739], [6.546, 3.165, 24.153], [8.73, 5.903, 16.661], [6.576, 8.209, 20.954], [7.694, 4.916, 24.583], [4.129, 1.536, 20.914], [2.768, 3.162, 22.763], [10.509, 8.414, 24.537], [7.293, 6.691, 15.359], [0.663, 7.427, 15.652], [2.456, 1.408, 24.578], [7.333, 9.534, 18.971], [6.546, 6.666, 24.15], [6.694, 4.885, 20.338], [3.751, 4.917, 17.169], [5.377, 6.556, 20.454], [4.561, 6.822, 16.948], [1.4, 3.071, 18.578], [3.885, 1.411, 23.046], [7.696, 1.418, 24.588], [8.018, -0.332, 22.771], [5.607, 3.052, 20.327], [7.694, 8.417, 24.584], [3.884, 4.913, 23.045], [5.807, 10.149, 20.516], [2.765, 6.661, 22.758], [9.136, 8.417, 23.064], [9.143, 8.583, 17.283], [0.766, 5.253, 17.47], [6.184, 5.293, 16.605], [5.293, -0.336, 22.564], [10.514, 1.408, 24.534], [10.544, -0.346, 22.579], [10.66, 6.631, 20.515], [7.587, 4.988, 18.399], [9.124, 6.564, 19.082], [10.565, 3.03, 16.142], [4.16, 3.026, 14.991], [3.589, 8.703, 17.333], [7.874, 0.426, 16.889], [3.047, 1.052, 17.152], [1.396, 1.548, 20.601], [6.854, 2.845, 15.601], [9.285, 8.453, 12.689], [9.388, 8.464, 20.848], [9.43, 3.714, 18.567], [8.436, 7.981, 14.232], [7.916, 7.924, 19.718], [0.542, 8.592, 13.179], [2.796, 8.546, 19.433], [3.781, -0.278, 16.159], [10.274, 6.995, 17.268], [3.36, 6.876, 15.368], [1.086, 7.482, 18.612], [2.037, 7.739, 14.377], [9.727, 0.12, 18.77], [7.389, 1.146, 15.226], [0.242, 2.137, 14.551], [4.06, 8.258, 20.908], [4.497, 5.277, 12.068], [1.738, -0.399, 19.037]]}, "run_times": ["melt and quench of 2 cells with the learned potential PET-MAD, 64 runs (170 atoms): 2,412 to 5,219 s each on 4 vCPUs (AMD EPYC, Intel Xeon).", "r²SCAN relaxation, 128 runs (170 atoms): 120 to 754 s each on 16 vCPUs (AMD EPYC, Intel Xeon).", "HSE06 single point, 4 runs (170 atoms): 473 to 785 s each on 16 vCPUs (AMD EPYC, Intel Xeon)."]}